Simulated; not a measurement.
{"material": "amorphous SiO₂/largely crystalline HfO₂ with an oxide layer of 75% Zr and 25% Pm", "family": "dipole layers between amorphous silica and largely crystalline hafnia", "design": {"dopant": "Zr", "codopant": "Pm", "share": 25}, "added_cations_1e14_per_cm2": {"Pm": 1.81, "Zr": 5.44}, "method": "Learned potentials made this structure. NEP89 quenched the two films, and PET-MAD relaxed them, and then, with every mass set to 25 u, melted the middle of the stack at 5000 K, held it at 3200 K for 4.5 ps, cooled it to 1400 K in 9 ps and then to 100 K, and relaxed it. r²SCAN in our DFT code at 500 eV (PAW, Γ point, dipole correction) then relaxed it for up to 12 steps, towards 0.12 eV/Å. Atoms tagged 0 stayed where the potentials put them, and those tagged 2 moved as one body. The undoped stacks' and crystalline oxides' values were calculated beforehand in our DFT code, with the same PAW files. A threshold shift is the vacuum step of a blank, which is the same stack with a layer of HfO₂, less this stack's. The learned potential is poor for open 4f shells, so it melted La in place of Pm, and only the DFT relaxation tells the two apart. There Pm is trivalent, with its 4f electrons held in the core, so their levels are left out of the gap.", "check_against_measurements": "This method missed its check: for six elements, differences between mean shifts were 0.32 V off, where 0.25 was allowed and predicting no change gives 0.44. That supports a large change's direction, and not its size. The other quantities are unchecked. No measured shift was compared for Pm. No measured shift was compared for Zr.", "limits": "There is no silicon channel, gate metal or fixed charge, and the layer was put at the interface by hand. The potentials have no explicit long-range electrostatics. PET-MAD's energies favour large dipoles more than r²SCAN's do, so it probably exaggerates differences between layers. The slab's free faces can set its gap. The melt's height is fixed by an assumed volume for each oxide, which the added thickness mostly repeats.", "note": "This is one small glass. Its step scatters from glass to glass by 0.6 to 1.2 V, depending on the layer, so only the mean of many is a prediction. A state's shares are as our DFT code divides it among the atoms, and another division would give other shares.", "caution": "Some of these results are doubtful; see the notes after them.", "zero_of_the_shifts": "The blank only adds HfO₂ to HfO₂, which should shift nothing, yet its vacuum step lies 0.26 ± 0.05 V from that of the stack with no layer, for an unknown cause. So the zero of these shifts is unsure by about that much, and those from the blank were mostly more negative than the measured ones. This layer's mean shift is negative from the blank and positive from the stack with no layer, so the calculation doesn't show which way it moves a threshold.", "threshold_shift_of_all_cells_V": {"mean": -0.224, "standard_error": 0.069, "cells": 126, "mean_from_the_stack_with_no_layer": 0.037}, "r2SCAN": {"vacuum_step_hafnia_less_silica_eV": -2.248, "slab_gap_eV": 3.756, "highest_filled_state_shares": {"O": 0.95, "Si": 0.0, "Hf": 0.03, "Zr": 0.01, "Pm": 0.02}, "lowest_empty_state_shares": {"O": 0.4, "Si": 0.0, "Hf": 0.59, "Zr": 0.0, "Pm": 0.0}, "threshold_shift_V": 0.393, "largest_force_left_eV_per_angstrom": 0.055, "dopants": {"Pm": {"effective_coordination_number": 5.35, "oxygen_bond_angstrom": 2.336, "share_of_its_oxygens_on_Si": 0.25, "share_of_its_oxygens_on_Hf": 0.75}, "Zr": {"effective_coordination_number": 5.28, "oxygen_bond_angstrom": 2.073, "share_of_its_oxygens_on_Si": 0.46, "share_of_its_oxygens_on_Hf": 0.5}}, "Si_O_Si_bridges": 39, "oxygens_on_one_Si": 18, "O_O_bonds": 0}, "structure_from_the_learned_potentials": {"cell_angstrom": [10.5, 10.5, 29.0], "elements": "O O O O O O O O O O Si O O Si O Si O Si Si Si O O Si O Si Si O O O O O O O O O Si Si Si Si O O O O Si Si Si Si O O O O O O Si O Si Si Si O Si Si O O O Si O O O O O O O Hf O O Hf O O O Hf Hf O Hf O Hf Hf Hf Hf O Hf O O Hf O O O Hf Hf Hf O O O O O O O O O O O O Hf Hf O Hf Hf O O O Hf O O Hf O O O O O Hf O O O O O O Hf O O Hf O O O O Hf Zr Pm O O O O Zr O Zr Zr O Pm O O O Zr O O O O O O Zr", "tags": "00000010100110011001011100111000000101111111001101010010101110101011111111121122221111221121212211222221111222121122121111112121212212212211222211111111111111111111111", "positions_angstrom": [[5.554, 1.892, 6.106], [6.562, 4.452, 5.598], [10.26, 9.547, 7.544], [0.335, 1.472, 8.662], [4.855, 10.169, 7.471], [3.696, 0.195, 5.13], [8.111, 4.602, 13.049], [0.95, 10.071, 5.217], [0.953, 8.28, 12.194], [6.982, 8.707, 7.572], [5.445, 3.518, 6.4], [9.851, 6.805, 17.974], [4.497, 0.545, 11.457], [2.313, 3.588, 6.034], [0.058, 5.784, 7.809], [3.495, 7.322, 9.511], [3.184, 2.681, 14.374], [0.138, 5.9, 6.195], [1.889, 1.726, 8.266], [8.409, 6.472, 17.181], [4.656, 7.613, 8.376], [2.244, 6.508, 8.882], [1.266, 10.071, 15.603], [6.53, 5.686, 9.985], [2.177, 0.62, 5.59], [10.296, 10.442, 8.872], [5.256, 4.441, 11.881], [1.962, 0.171, 11.648], [7.944, 3.46, 9.244], [8.821, 9.131, 5.513], [3.919, 3.954, 5.942], [5.776, 3.847, 7.99], [0.394, 7.495, 5.845], [2.238, 0.575, 7.198], [6.264, 9.827, 5.33], [5.95, 0.158, 10.862], [7.304, 8.705, 5.958], [3.097, 1.157, 11.024], [0.866, 5.742, 9.299], [0.364, 6.002, 13.399], [8.822, 0.63, 9.467], [4.153, 6.485, 10.696], [2.834, 8.654, 10.193], [1.837, 3.834, 11.566], [7.601, 5.665, 6.04], [6.919, 4.729, 8.794], [7.952, 1.979, 9.971], [6.926, 10.333, 12.072], [7.612, 5.646, 7.663], [2.657, 4.856, 12.559], [9.173, 5.46, 5.594], [1.286, 0.997, 16.535], [2.057, 3.175, 7.582], [10.387, 9.056, 6.001], [0.351, 9.499, 10.02], [5.102, 0.3, 5.986], [5.548, 5.892, 11.256], [5.566, 8.991, 8.336], [1.333, 4.334, 10.075], [1.579, 9.226, 11.041], [7.869, 3.031, 12.955], [7.103, 7.134, 5.503], [6.197, 6.841, 12.362], [1.957, 2.213, 5.168], [10.459, 6.95, 12.156], [1.336, 4.87, 5.684], [5.789, 9.377, 9.87], [8.97, 7.458, 12.578], [6.32, 2.766, 13.634], [0.063, 6.452, 10.564], [2.907, 1.327, 9.432], [6.429, 1.417, 9.946], [8.54, 3.098, 18.578], [10.402, 3.988, 18.744], [8.114, 6.94, 20.199], [1.318, 7.196, 22.338], [4.72, 1.664, 20.127], [8.312, 4.295, 20.345], [8.318, 5.83, 23.813], [10.068, 4.53, 23.442], [4.821, 1.946, 22.341], [4.821, 5.827, 23.81], [9.771, 5.647, 19.762], [0.676, 3.373, 12.598], [1.302, 2.514, 18.234], [1.281, 7.689, 18.124], [6.566, 9.779, 23.44], [6.571, 4.534, 23.44], [10.46, 10.478, 14.726], [9.922, 0.22, 19.769], [6.567, 8.307, 22.048], [0.458, 3.325, 15.754], [1.318, 1.945, 22.342], [1.185, 6.439, 19.993], [1.317, 8.636, 23.863], [8.316, 0.577, 23.817], [6.738, 8.377, 19.415], [9.771, 1.698, 15.766], [10.066, 9.781, 23.441], [3.069, 3.056, 22.056], [10.069, 3.057, 22.054], [8.315, 8.636, 23.86], [4.822, 3.387, 23.867], [3.211, 1.584, 17.89], [5.325, 9.589, 20.134], [2.546, 6.226, 17.504], [4.736, 4.349, 20.25], [4.815, 0.577, 23.812], [10.068, 8.306, 22.05], [3.068, 8.308, 22.05], [7.906, 0.291, 15.652], [8.318, 7.195, 22.335], [3.355, 5.887, 19.462], [2.617, 3.937, 18.824], [4.817, 7.195, 22.336], [3.07, 4.53, 23.443], [5.286, 6.899, 20.041], [1.319, 5.826, 23.811], [8.185, 9.681, 19.93], [6.5, 5.152, 19.849], [4.8, 8.025, 16.311], [5.64, 5.441, 14.782], [6.518, 0.788, 19.735], [5.287, 0.38, 15.432], [8.319, 3.388, 23.867], [6.537, 2.831, 18.848], [10.066, 5.778, 21.855], [7.354, 7.706, 17.527], [8.318, 1.944, 22.342], [6.463, 10.18, 18.029], [1.318, 3.384, 23.87], [3.061, 0.529, 21.856], [8.384, 1.698, 20.18], [3.068, 5.78, 21.856], [10.064, 0.528, 21.857], [4.506, 3.101, 18.528], [4.818, 8.635, 23.864], [6.566, 0.529, 21.856], [1.266, 4.448, 14.204], [3.046, 7.978, 19.148], [1.315, 0.576, 23.815], [6.57, 5.779, 21.853], [6.571, 3.058, 22.053], [3.067, 9.782, 23.441], [4.425, 4.184, 13.642], [8.617, 9.762, 13.286], [5.07, 2.745, 16.498], [7.255, 8.349, 14.576], [8.172, 2.808, 16.598], [4.954, 5.22, 17.993], [7.511, 6.378, 13.81], [0.728, 9.362, 19.247], [6.384, 9.249, 16.124], [4.29, 6.146, 16.267], [3.014, 5.226, 14.995], [3.158, 10.196, 19.651], [8.508, 6.15, 15.647], [9.832, 1.462, 18.035], [2.951, 2.663, 11.512], [6.685, 1.944, 15.478], [2.7, 10.17, 14.918], [8.269, 2.328, 11.551], [1.167, 1.567, 20.001], [7.909, 5.204, 18.12], [1.08, 8.743, 16.467], [8.695, 2.149, 14.076], [3.502, 1.337, 15.742]]}, "structure_after_r2SCAN": {"cell_angstrom": [10.5, 10.5, 29.0], "elements": "O O O O O O O O O O Si O O Si O Si O Si Si Si O O Si O Si Si O O O O O O O O O Si Si Si Si O O O O Si Si Si Si O O O O O O Si O Si Si Si O Si Si O O O Si O O O O O O O Hf O O Hf O O O Hf Hf O Hf O Hf Hf Hf Hf O Hf O O Hf O O O Hf Hf Hf O O O O O O O O O O O O Hf Hf O Hf Hf O O O Hf O O Hf O O O O O Hf O O O O O O Hf O O Hf O O O O Hf Zr Pm O O O O Zr O Zr Zr O Pm O O O Zr O O O O O O Zr", "tags": "00000010100110011001011100111000000101111111001101010010101110101011111111121122221111221121212211222221111222121122121111112121212212212211222211111111111111111111111", "positions_angstrom": [[5.554, 1.892, 6.106], [6.562, 4.452, 5.598], [10.26, 9.547, 7.544], [0.335, 1.472, 8.662], [4.855, 10.169, 7.471], [3.696, 0.195, 5.13], [8.183, 4.694, 12.774], [0.95, 10.071, 5.217], [1.059, 8.286, 12.172], [6.982, 8.707, 7.572], [5.445, 3.518, 6.4], [9.979, 6.901, 17.69], [4.557, 0.58, 11.45], [2.313, 3.588, 6.034], [0.058, 5.784, 7.809], [3.472, 7.35, 9.466], [3.178, 2.719, 14.246], [0.138, 5.9, 6.195], [1.889, 1.726, 8.266], [8.532, 6.557, 16.93], [4.656, 7.613, 8.376], [2.26, 6.5, 8.827], [1.37, 10.068, 15.258], [6.532, 5.753, 9.925], [2.177, 0.62, 5.59], [10.296, 10.442, 8.872], [5.282, 4.526, 11.776], [2.021, 0.198, 11.627], [7.961, 3.48, 9.202], [8.821, 9.131, 5.513], [3.919, 3.954, 5.942], [5.776, 3.847, 7.99], [0.394, 7.495, 5.845], [2.238, 0.575, 7.198], [6.264, 9.827, 5.33], [6.001, 0.184, 10.834], [7.304, 8.705, 5.958], [3.157, 1.175, 10.996], [0.893, 5.736, 9.26], [0.431, 6.022, 13.353], [8.8, 0.618, 9.367], [4.114, 6.552, 10.686], [2.811, 8.706, 10.09], [1.886, 3.841, 11.502], [7.601, 5.665, 6.04], [6.919, 4.729, 8.794], [7.974, 1.976, 9.878], [7.022, 10.401, 12.013], [7.612, 5.646, 7.663], [2.702, 4.884, 12.474], [9.173, 5.46, 5.594], [1.387, 0.948, 16.237], [2.057, 3.175, 7.582], [10.387, 9.056, 6.001], [0.314, 9.544, 10.077], [5.102, 0.3, 5.986], [5.542, 5.991, 11.173], [5.566, 8.991, 8.336], [1.358, 4.327, 10.027], [1.612, 9.266, 11.011], [7.98, 3.116, 12.765], [7.103, 7.134, 5.503], [6.218, 6.967, 12.236], [1.957, 2.213, 5.168], [10.551, 6.973, 12.104], [1.336, 4.87, 5.684], [5.803, 9.393, 9.866], [9.06, 7.52, 12.455], [6.426, 2.839, 13.422], [0.14, 6.467, 10.533], [2.93, 1.328, 9.412], [6.443, 1.447, 9.903], [8.663, 3.175, 18.321], [10.516, 4.057, 18.513], [8.229, 7.035, 19.917], [1.425, 7.264, 22.031], [4.811, 1.735, 19.825], [8.426, 4.382, 20.087], [8.424, 5.898, 23.506], [10.175, 4.599, 23.135], [4.927, 2.015, 22.034], [4.927, 5.895, 23.503], [9.878, 5.729, 19.471], [0.743, 3.384, 12.563], [1.4, 2.628, 17.87], [1.402, 7.806, 17.849], [6.673, 9.847, 23.133], [6.677, 4.602, 23.134], [10.561, 10.514, 14.394], [10.056, 0.309, 19.473], [6.673, 8.375, 21.741], [0.617, 3.33, 15.774], [1.424, 2.013, 22.035], [1.298, 6.539, 19.709], [1.423, 8.704, 23.556], [8.423, 0.646, 23.51], [6.846, 8.451, 19.157], [9.869, 1.672, 15.543], [10.173, 9.849, 23.134], [3.176, 3.124, 21.749], [10.175, 3.125, 21.747], [8.422, 8.704, 23.553], [4.928, 3.455, 23.56], [3.306, 1.599, 17.628], [5.416, 9.686, 19.792], [2.675, 6.348, 17.25], [4.797, 4.426, 19.964], [4.921, 0.646, 23.505], [10.175, 8.374, 21.744], [3.175, 8.376, 21.743], [8.073, 0.333, 15.364], [8.424, 7.263, 22.028], [3.463, 5.999, 19.182], [2.737, 4.026, 18.445], [4.924, 7.263, 22.029], [3.176, 4.599, 23.136], [5.39, 6.97, 19.763], [1.425, 5.894, 23.504], [8.289, 9.773, 19.645], [6.59, 5.175, 19.568], [4.912, 8.141, 16.103], [5.738, 5.5, 14.58], [6.627, 0.87, 19.436], [5.424, 0.43, 15.15], [8.426, 3.456, 23.56], [6.638, 2.999, 18.626], [10.172, 5.846, 21.548], [7.479, 7.791, 17.274], [8.425, 2.012, 22.035], [6.615, 10.33, 17.725], [1.424, 3.453, 23.563], [3.167, 0.597, 21.549], [8.5, 1.776, 19.887], [3.175, 5.848, 21.549], [10.17, 0.597, 21.55], [4.6, 3.166, 18.234], [4.924, 8.703, 23.557], [6.672, 0.597, 21.549], [1.363, 4.47, 14.138], [3.161, 8.114, 18.878], [1.422, 0.644, 23.508], [6.676, 5.847, 21.546], [6.677, 3.126, 21.746], [3.173, 9.85, 23.134], [4.487, 4.191, 13.513], [8.714, 9.725, 13.134], [5.174, 2.791, 16.224], [7.394, 8.391, 14.385], [8.251, 2.812, 16.39], [5.09, 5.303, 17.722], [7.56, 6.422, 13.612], [0.899, 9.496, 18.934], [6.498, 9.324, 15.876], [4.42, 6.247, 16.041], [3.133, 5.248, 14.853], [3.244, 10.33, 19.383], [8.611, 6.182, 15.409], [9.944, 1.515, 17.756], [3.022, 2.691, 11.468], [6.81, 1.99, 15.224], [2.821, 10.174, 14.603], [8.389, 2.323, 11.427], [1.274, 1.649, 19.709], [8.061, 5.29, 17.874], [1.162, 8.737, 16.116], [8.816, 2.324, 13.934], [3.6, 1.31, 15.502]]}, "notes_on_the_results": {"known_limit": "Where our DFT code holds a lanthanide's 4f shell in the core, it uses pslibrary's PAW files with an added f projector. That projector was set by agreement with VASP, so a repeat in VASP isn't wholly independent. "}, "run_times": ["melt and quench of 2 cells with the learned potential PET-MAD, 64 runs (167 atoms): 2,367 to 5,759 s each on 4 vCPUs (AMD EPYC, Intel Xeon).", "r²SCAN relaxation in our DFT code, 127 runs (167 atoms): 127 to 958 s each on 16 vCPUs (AMD EPYC, Intel Xeon).", "HSE06 single point in our DFT code, 4 runs (167 atoms): 510 to 1,216 s each on 16 vCPUs (AMD EPYC, Intel Xeon)."]}